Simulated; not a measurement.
{"material": "amorphous SiO₂/largely crystalline HfO₂ with an oxide layer of 50% In and 50% Nb", "family": "dipole layers between amorphous silica and largely crystalline hafnia", "design": {"dopant": "Nb", "codopant": "In", "share": 50}, "added_cations_1e14_per_cm2": {"In": 3.63, "Nb": 3.63}, "method": "Learned potentials made this structure. NEP89 quenched the two films, and PET-MAD relaxed them, and then, with every mass set to 25 u, melted the middle of the stack at 5000 K, held it at 3200 K for 4.5 ps, cooled it to 1400 K in 9 ps and then to 100 K, and relaxed it. r²SCAN at 500 eV (PAW, Γ point, dipole correction) then relaxed it for up to 12 steps, towards 0.12 eV/Å. Atoms tagged 0 stayed where the potentials put them, and those tagged 2 moved as one body. The undoped stacks' and crystalline oxides' values were calculated beforehand in the DFT code, with the same PAW files. A threshold shift is the vacuum step of a blank, which is the same stack with a layer of HfO₂, less this stack's.", "check_against_measurements": "This method missed its check: for six elements, differences between mean shifts were 0.32 V off, where 0.25 was allowed and predicting no change gives 0.44. That supports a large change's direction, and not its size. The other quantities are unchecked. No measured shift was compared for In. No measured shift was compared for Nb.", "limits": "There is no silicon channel, gate metal or fixed charge, and the layer was put at the interface by hand. The potentials have no explicit long-range electrostatics. PET-MAD's energies favour large dipoles more than r²SCAN's do, so it probably exaggerates differences between layers. The slab's free faces can set its gap. The melt's height is fixed by an assumed volume for each oxide, which the added thickness mostly repeats.", "note": "This is one small glass. Its step scatters from glass to glass by 0.6 to 1.2 V, depending on the layer, so only the mean of many is a prediction. A state's shares are as the DFT code divides it among the atoms, and another division would give other shares.", "zero_of_the_shifts": "The blank only adds HfO₂ to HfO₂, which should shift nothing, yet its vacuum step lies 0.26 ± 0.05 V from that of the stack with no layer, for an unknown cause. So the zero of these shifts is unsure by about that much, and those from the blank were mostly more negative than the measured ones. This layer's mean shift is negative from the blank and positive from the stack with no layer, so the calculation doesn't show which way it moves a threshold.", "threshold_shift_of_all_cells_V": {"mean": -0.036, "standard_error": 0.068, "cells": 126, "mean_from_the_stack_with_no_layer": 0.229}, "r2SCAN": {"vacuum_step_hafnia_less_silica_eV": -0.361, "slab_gap_eV": 3.026, "highest_filled_state_shares": {"O": 0.94, "Si": 0.01, "Hf": 0.04, "In": 0.0, "Nb": 0.01}, "lowest_empty_state_shares": {"O": 0.42, "Si": 0.03, "Hf": 0.01, "In": 0.21, "Nb": 0.33}, "threshold_shift_V": -1.257, "largest_force_left_eV_per_angstrom": 0.116, "dopants": {"In": {"effective_coordination_number": 4.57, "oxygen_bond_angstrom": 2.108, "share_of_its_oxygens_on_Si": 0.39, "share_of_its_oxygens_on_Hf": 0.61}, "Nb": {"effective_coordination_number": 4.38, "oxygen_bond_angstrom": 1.898, "share_of_its_oxygens_on_Si": 0.38, "share_of_its_oxygens_on_Hf": 0.38}}, "Si_O_Si_bridges": 40, "oxygens_on_one_Si": 16, "O_O_bonds": 0}, "structure_from_the_learned_potentials": {"cell_angstrom": [10.5, 10.5, 30.0], "elements": "O O O O O O Si Si O Si Si O Si Si O O O Si O O O O O Si O Si O O O O O O Si O O Si Si Si O Si O O O O Si O O O Si O O Si Si Si O Si O O O Si O Si O O O Si O O O Si O O O Hf O Hf O O Hf O O O O O Hf Hf O O O O O O Hf O Hf O O O O Hf O O O O O O Hf Hf Hf Hf O O Hf O O O Hf Hf O O O Hf O O O Hf Hf Hf O Hf O O O Hf Hf O O Hf O O O O O Hf In Nb In O O Nb O O O O O O Nb O In O O Nb O O O In O O", "tags": "010010110101110000001111100001100101110110010101000011100010001111111111211221122212122212112112111122211112121122222122212122222121121112112111111111111111111111111111", "positions_angstrom": [[6.141, 8.973, 7.667], [2.148, 4.583, 13.718], [9.391, 1.949, 9.427], [10.166, 5.298, 6.621], [0.608, 7.638, 10.23], [6.963, 2.756, 8.78], [8.36, 3.182, 9.51], [7.708, 2.492, 17.1], [1.742, 6.793, 5.849], [4.887, 8.851, 10.709], [8.683, 5.002, 7.227], [4.711, 0.749, 12.825], [3.217, 3.968, 14.811], [8.857, 0.95, 13.042], [5.403, 3.307, 6.822], [3.148, 7.397, 8.026], [1.824, 9.548, 8.35], [3.17, 6.574, 6.621], [3.683, 3.306, 8.8], [4.172, 9.455, 9.416], [6.143, 9.806, 11.173], [6.545, 1.322, 17.355], [7.704, 4.645, 13.28], [3.553, 3.668, 10.448], [5.21, 7.276, 10.456], [0.199, 6.823, 6.372], [8.494, 9.266, 6.943], [4.538, 7.1, 5.893], [6.724, 8.22, 5.372], [3.319, 2.344, 11.353], [3.86, 6.157, 12.744], [7.877, 6.436, 7.006], [0.592, 8.653, 8.937], [2.393, 4.73, 10.976], [10.077, 9.801, 9.421], [9.058, 0.419, 9.91], [10.457, 6.958, 11.555], [6.125, 0.102, 12.619], [7.638, 0.006, 9.181], [8.149, 4.869, 11.758], [4.003, 8.796, 12.094], [3.407, 5.007, 6.873], [8.854, 4.558, 8.801], [1.266, 6.662, 12.458], [5.357, 8.448, 6.31], [4.148, 0.688, 16.261], [4.016, 9.436, 6.652], [2.284, 1.182, 13.638], [8.147, 7.855, 6.161], [7.968, 3.675, 6.542], [6.979, 1.038, 6.834], [7.304, 10.127, 7.655], [3.542, 1.821, 12.89], [5.655, 5.723, 10.242], [4.438, 5.614, 18.623], [4.506, 4.257, 7.788], [0.11, 7.644, 7.773], [5.345, 5.358, 8.702], [7.228, 1.244, 12.94], [3.329, 9.028, 8.101], [9.567, 7.525, 5.393], [6.842, 2.643, 7.17], [8.174, 3.397, 11.086], [9.613, 5.566, 11.522], [8.894, 10.092, 14.051], [4.912, 1.29, 17.506], [4.908, 4.449, 10.954], [7.442, 9.079, 17.024], [7.155, 5.733, 10.793], [2.394, 5.522, 12.419], [9.123, 0.392, 11.529], [9.788, 2.1, 13.618], [10.293, 3.571, 24.626], [8.43, 7.141, 17.241], [10.328, 7.768, 20.648], [10.292, 10.261, 23.101], [5.042, 9.143, 22.814], [6.78, 5.67, 20.88], [4.944, 6.477, 20.484], [5.041, 6.421, 22.614], [5.042, 3.892, 22.804], [6.79, 3.572, 24.624], [1.522, 2.757, 18.766], [8.542, 9.146, 22.808], [5.046, 1.455, 20.593], [6.792, 5.01, 23.094], [10.294, 6.377, 24.566], [10.29, 1.128, 24.578], [2.654, 6.142, 16.537], [1.541, 9.142, 22.809], [10.189, 0.058, 21.004], [10.022, 8.696, 17.41], [1.541, 7.669, 24.198], [4.028, 8.247, 17.609], [3.109, 3.911, 19.144], [8.543, 3.896, 22.812], [6.452, 6.551, 16.865], [1.467, 5.235, 18.936], [3.379, 2.577, 20.649], [10.372, 9.333, 19.388], [5.05, 1.17, 22.617], [8.542, 6.424, 22.612], [3.289, 8.817, 24.628], [6.805, 10.469, 20.829], [3.271, 5.176, 20.91], [3.53, 10.417, 21.002], [10.267, 3.927, 18.792], [1.542, 2.422, 24.203], [8.655, 6.43, 20.492], [5.041, 7.67, 24.201], [1.635, 10.336, 19.152], [10.228, 3.724, 16.823], [10.294, 5.008, 23.095], [3.292, 6.375, 24.57], [1.546, 6.419, 22.612], [10.29, 8.819, 24.625], [3.292, 10.256, 23.1], [3.342, 9.17, 19.398], [6.791, 6.378, 24.569], [6.792, 8.82, 24.627], [8.543, 1.176, 22.617], [6.852, 9.526, 18.922], [1.544, 3.889, 22.808], [4.46, 7.71, 15.087], [3.293, 3.569, 24.625], [3.293, 5.007, 23.095], [8.541, 7.674, 24.196], [5.043, 2.424, 24.199], [3.294, 1.127, 24.569], [8.432, 1.536, 20.427], [1.538, 1.169, 22.62], [3.184, 7.688, 20.712], [10.278, 5.236, 20.948], [6.792, 10.262, 23.102], [0.25, 2.544, 15.409], [8.702, 0.1, 18.909], [6.317, 9.372, 13.677], [8.542, 2.423, 24.203], [9.385, 7.96, 12.286], [10.092, 2.643, 20.444], [6.796, 1.129, 24.577], [5.475, 8.239, 19.727], [6.679, 2.525, 20.617], [1.486, 6.525, 20.468], [9.103, 10.255, 16.362], [4.566, 6.638, 16.922], [6.264, 4.165, 14.566], [1.578, 7.885, 18.746], [4.447, 2.663, 18.197], [1.267, 7.375, 16.829], [6.623, 7.008, 13.173], [8.708, 1.732, 16.059], [8.502, 7.535, 15.116], [4.895, 0.186, 18.792], [8.137, 7.974, 19.255], [2.257, 3.096, 15.731], [8.078, 8.292, 13.607], [10.275, 6.414, 16.45], [1.438, 1.498, 20.502], [4.228, 3.037, 13.821], [7.039, 3.731, 16.348], [4.864, 7.63, 13.365], [1.724, 8.662, 15.579], [8.41, 2.784, 18.538], [0.562, 0.728, 16.09], [2.411, 0.094, 15.425], [4.473, 4.892, 15.389], [8.949, 5.641, 18.641]]}, "structure_after_r2SCAN": {"cell_angstrom": [10.5, 10.5, 30.0], "elements": "O O O O O O Si Si O Si Si O Si Si O O O Si O O O O O Si O Si O O O O O O Si O O Si Si Si O Si O O O O Si O O O Si O O Si Si Si O Si O O O Si O Si O O O Si O O O Si O O O Hf O Hf O O Hf O O O O O Hf Hf O O O O O O Hf O Hf O O O O Hf O O O O O O Hf Hf Hf Hf O O Hf O O O Hf Hf O O O Hf O O O Hf Hf Hf O Hf O O O Hf Hf O O Hf O O O O O Hf In Nb In O O Nb O O O O O O Nb O In O O Nb O O O In O O", "tags": "010010110101110000001111100001100101110110010101000011100010001111111111211221122212122212112112111122211112121122222122212122222121121112112111111111111111111111111111", "positions_angstrom": [[6.141, 8.973, 7.667], [2.055, 4.544, 13.593], [9.391, 1.949, 9.427], [10.166, 5.298, 6.621], [0.59, 7.631, 10.214], [6.963, 2.756, 8.78], [8.359, 3.182, 9.514], [7.501, 2.439, 17.006], [1.742, 6.793, 5.849], [4.862, 8.837, 10.708], [8.683, 5.002, 7.227], [4.635, 0.762, 12.724], [3.079, 3.962, 14.733], [8.776, 0.956, 13.011], [5.403, 3.307, 6.822], [3.148, 7.397, 8.026], [1.824, 9.548, 8.35], [3.17, 6.574, 6.621], [3.683, 3.306, 8.8], [4.172, 9.455, 9.416], [6.127, 9.775, 11.17], [6.333, 1.27, 17.25], [7.676, 4.663, 13.279], [3.51, 3.686, 10.434], [5.187, 7.264, 10.466], [0.199, 6.823, 6.372], [8.494, 9.266, 6.943], [4.538, 7.1, 5.893], [6.724, 8.22, 5.372], [3.218, 2.374, 11.326], [3.787, 6.177, 12.696], [7.877, 6.436, 7.006], [0.592, 8.653, 8.937], [2.364, 4.79, 10.892], [10.077, 9.801, 9.421], [9.056, 0.419, 9.905], [10.402, 6.965, 11.531], [6.052, 0.112, 12.594], [7.638, 0.006, 9.181], [8.131, 4.863, 11.758], [3.92, 8.814, 12.045], [3.407, 5.007, 6.873], [8.854, 4.558, 8.801], [1.207, 6.692, 12.445], [5.357, 8.448, 6.31], [3.942, 0.654, 16.112], [4.016, 9.436, 6.652], [2.18, 1.124, 13.548], [8.147, 7.855, 6.161], [7.968, 3.675, 6.542], [6.979, 1.038, 6.834], [7.304, 10.127, 7.655], [3.439, 1.8, 12.845], [5.633, 5.712, 10.254], [4.244, 5.552, 18.478], [4.506, 4.257, 7.788], [0.11, 7.644, 7.773], [5.345, 5.358, 8.702], [7.155, 1.255, 12.885], [3.329, 9.028, 8.101], [9.567, 7.525, 5.393], [6.842, 2.643, 7.17], [8.154, 3.392, 11.085], [9.595, 5.549, 11.499], [8.799, 10.087, 13.988], [4.7, 1.232, 17.372], [4.878, 4.44, 10.956], [7.236, 9.033, 16.897], [7.137, 5.723, 10.788], [2.329, 5.546, 12.355], [9.085, 0.391, 11.513], [9.699, 2.116, 13.57], [10.045, 3.505, 24.485], [8.215, 7.086, 17.127], [10.09, 7.688, 20.519], [10.043, 10.196, 22.96], [4.794, 9.077, 22.672], [6.534, 5.61, 20.752], [4.709, 6.416, 20.356], [4.793, 6.355, 22.473], [4.794, 3.826, 22.663], [6.541, 3.506, 24.482], [1.288, 2.71, 18.639], [8.293, 9.081, 22.667], [4.811, 1.405, 20.455], [6.543, 4.944, 22.953], [10.046, 6.312, 24.425], [10.041, 1.062, 24.436], [2.464, 6.072, 16.376], [1.292, 9.076, 22.668], [9.938, -0.017, 20.873], [9.81, 8.624, 17.3], [1.292, 7.603, 24.056], [3.786, 8.183, 17.487], [2.875, 3.851, 18.998], [8.294, 3.831, 22.671], [6.256, 6.504, 16.645], [1.243, 5.199, 18.782], [3.15, 2.535, 20.515], [10.137, 9.259, 19.278], [4.801, 1.105, 22.476], [8.293, 6.358, 22.47], [3.04, 8.752, 24.487], [6.578, 10.41, 20.672], [3.028, 5.119, 20.76], [3.293, 10.368, 20.858], [10.033, 3.884, 18.713], [1.293, 2.357, 24.061], [8.404, 6.369, 20.356], [4.793, 7.605, 24.059], [1.396, 10.276, 19.036], [10.004, 3.7, 16.74], [10.046, 4.942, 22.953], [3.044, 6.309, 24.429], [1.298, 6.353, 22.471], [10.042, 8.753, 24.484], [3.043, 10.19, 22.958], [3.108, 9.104, 19.277], [6.543, 6.312, 24.428], [6.544, 8.754, 24.485], [8.294, 1.11, 22.476], [6.612, 9.468, 18.786], [1.295, 3.824, 22.667], [4.236, 7.764, 15.015], [3.045, 3.503, 24.484], [3.044, 4.942, 22.954], [8.292, 7.608, 24.055], [4.795, 2.358, 24.058], [3.046, 1.061, 24.428], [8.2, 1.47, 20.296], [1.289, 1.104, 22.478], [2.954, 7.628, 20.591], [10.035, 5.164, 20.789], [6.544, 10.196, 22.96], [0.112, 2.527, 15.38], [8.489, 0.037, 18.762], [6.22, 9.385, 13.664], [8.294, 2.358, 24.062], [9.286, 7.957, 12.198], [9.872, 2.566, 20.345], [6.548, 1.063, 24.436], [5.244, 8.165, 19.593], [6.446, 2.46, 20.484], [1.256, 6.461, 20.337], [8.928, 10.228, 16.304], [4.36, 6.578, 16.805], [6.157, 4.202, 14.498], [1.359, 7.837, 18.638], [4.222, 2.596, 18.076], [1.068, 7.294, 16.734], [6.527, 7.005, 13.178], [8.514, 1.693, 15.968], [8.449, 7.546, 15.025], [4.662, 0.12, 18.646], [7.898, 7.917, 19.129], [2.105, 3.122, 15.666], [7.98, 8.296, 13.535], [10.082, 6.329, 16.386], [1.216, 1.435, 20.373], [4.107, 3.003, 13.798], [6.831, 3.696, 16.292], [4.767, 7.66, 13.339], [1.457, 8.591, 15.47], [8.198, 2.719, 18.447], [0.41, 0.7, 16.037], [2.211, -0.009, 15.302], [4.336, 4.91, 15.285], [8.69, 5.578, 18.519]]}, "run_times": ["melt and quench of 2 cells with the learned potential PET-MAD, 64 runs (168 atoms): 4,223 to 6,777 s each on 4 vCPUs (AMD EPYC).", "r²SCAN relaxation, 127 runs (168 atoms): 143 to 1,041 s each on 16 vCPUs (AMD EPYC, Intel Xeon).", "HSE06 single point, 4 runs (168 atoms): 606 to 761 s each on 16 vCPUs (AMD EPYC, Intel Xeon)."]}